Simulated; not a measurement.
{"formula": "Y2PdGe", "space_group": "Amm2", "property": "optical response and colour of a metal", "method": {"name": "r²SCAN", "program": "dft", "known_error": "In our tests on 21 metals, its reflectance near 633 nm missed the measured one by 4 percentage points in the median, but by 19 to 28 in copper, TiN and AuAl₂, and in an earlier test by 38 in VN."}, "notes": ["The spectrum is that of independent particles, without local fields or spin–orbit coupling. The free electrons' damping isn't calculated, but taken as 0.1 eV. The transitions between bands are smeared by 0.1 eV, and their lifetimes, which would smooth peaks and dips, are left out.", "A reflectance is a flat surface's at normal incidence, and the colour is that of its mirror reflection in daylight. They and ε are means over polarisations. The film is free-standing and has that mean ε, and the sunlight is AM1.5G. The sphere is far smaller than the wavelength, and a value for a range is a mean over photon energy. The dip is the lowest clear local minimum from 390 to 750 nm, and its place is only rough.", "The lowest plasmon is taken as the first energy at which ε₁ rises through zero with an ε₂ under 2, or under 5 if that zero is sharp. The strongest peak of energy loss can lie far higher. Over 8 eV ε₁ often grazes zero, so the plasmon can be many eV wide, and another zero could have counted. Its energy hasn't been tested against measurement."], "structure": {"cell": {"a": 4.296, "b": 3.916, "c": 10.869}, "sites": [["Y", "2a", 0, 0, 0], ["Y", "2b", 0.5, 0, 0.2764], ["Pd", "2a", 0, 0, 0.7181], ["Ge", "2b", 0.5, 0, 0.556]], "relaxed_in": "r²SCAN", "starting_structure": "a calculated one from the Open Quantum Materials Database"}, "values": {"unscreened_plasma_energy_of_free_electrons_eV": 2.84, "least_unscreened_plasma_energy_over_polarisations_eV": 1.48, "polarisation_of_plasmon_and_onset": "along b", "lowest_plasmon_eV": 13.67, "interband_onset_eV": null, "reflectance_percent": {"450 nm": 46, "550 nm": 48, "633 nm": 48, "650 nm": 46}, "permittivity_at_633_nm": {"ε1": 3.9, "ε2": 17}, "dip_in_reflectance": {"wavelength_nm": 670, "reflectance_percent": 45}, "interband_ε2": {"0.5 eV": 21, "0.75 eV": 29, "1 eV": 30, "1.25 eV": 28, "1.5 eV": 22, "2 eV": 17, "3 eV": 8.4, "5 eV": 9.4}, "colour_CIELAB": {"L*": 75, "a*": -2, "b*": 2, "C*": 3}, "sunlight_absorbed_by_an_opaque_piece_percent": 48, "daylight_through_a_10_nm_film_percent": 28, "width_of_hyperbolic_range_eV": 0.11, "absorption_of_a_small_sphere_in_water_um2_per_um3": {"400 to 700 nm": 20, "700 to 1350 nm": 6.1}, "mean_interband_ε2_from_800_to_2500_nm": 27}, "ground_state": {"method": "r²SCAN", "program": "dft", "energy_above_hull_meV_per_atom": 17, "magnetic_order": "none"}, "notes_on_the_results": {"notes": ["The free electrons' plasma energy is 2.84 eV (2.6 along a, 3.9 along b and 1.5 along c). The plasmon is given for light polarised along b, where the crystal conducts best. That polarisation's ε₁ first rises through zero at 1.04 eV, but with an ε₂ of 18 that is too damped to count as a plasmon. The lowest zero that is sharp, or has little loss, is the plasmon at 13.67 eV.", "Up to 8 eV, the mean ε₂ of the transitions between bands has a local peak of 31 at 0.9 eV. For light polarised along b, the ε₂ of the transitions between bands is already over 1 at 0.3 eV, the lowest energy that is looked at, so no onset is given. A clear window, in which it stays under 1 just above the plasmon, is looked for only where the plasmon lies under 5 eV.", "At 633 nm, depending on the polarisation, it reflects 50% along a, 46% along b and 47% along c, a contrast of 4 points.", "The absorption of a small sphere of it in water has no strong, clear peak between 0.5 and 5 eV, but rises to 49 μm² per μm³ by 5 eV. The sphere's plasmon needs ε₁ near −3.5 and a small ε₂.", "From 0.3 eV, the lowest energy that is looked at, to 0.41 eV the crystal is hyperbolic: ε₁ is negative for one polarisation and positive for another, and in both larger in size than ε₂. The loss matters least at 0.30 eV, where ε is −35 + 53i along a, −107 + 86i along b and 23 + 12i along c. Its upper end is set by the negative ε₁, and just beyond it ε is −51 + 52i along b.", "The remaining notes are on the crystal's structure and ground state.", "Another structure of this formula, one from Alexandria in space group P2_1/m, lies 9 meV per atom below the crystal."]}, "run_times": {"this_property": ["r²SCAN single point with independent-particle optics (4 atoms, 672 k-points, 336-point k-mesh for the optics, 70 bands, k·p interpolation between the k-points): 47 s on 4 vCPUs (AMD EPYC)."]}}